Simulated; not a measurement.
{"formula": "DyVO4", "space_group": "I4_1/amd", "property": "the band gap in LAK, TASK, mTASK or HLE17, semilocal stand-ins for a hybrid", "method": {"name": "a meta-GGA made for gaps, starting from the crystal as relaxed in r²SCAN", "program": "VASP 6.6.1", "settings": {"functional": "mTASK"}, "run_in": "mTASK", "in_general": "Each meta-GGA is self-consistent on the ground state's structure and magnetic order, without spin–orbit coupling. In our tests against measured gaps, mean errors for s–p semiconductors and wide-gap insulators were: TASK +0.1 and −0.5 eV, mTASK +0.4 and +0.5, LAK −0.2 and −2.4, HLE17 −0.3 and −1.7, and r²SCAN −0.6 and −2.5. All were low for oxides with empty d shells, and TASK averaged −0.7 in oxides and fluorides. VASP gives the levels, and our own scripts find the band edges. Any check in GPAW calls Libxc through a wrapper of our own for LAK and HLE17, and makes some of its PAW files afresh.", "caveats": ["Our PAW files hold the 4f electrons of Dy in the core, as those of a trivalent ion, so its 4f moments and levels are left out unless a method treats that shell by name."]}, "structure": {"origin_choice": 2, "cell": {"a": 7.121, "c": 6.269}, "sites": [["Dy", "4a", 0, 0.75, 0.125], ["V", "4b", 0, 0.25, 0.375], ["O", "16h", 0, 0.066, 0.2007]], "relaxed_in": "r²SCAN", "starting_structure": "a measured one from the Crystallography Open Database"}, "values": {"band_gap_in_mTASK_in_eV": 4.13, "excess_of_the_least_direct_gap_over_the_band_gap_in_mTASK_in_eV": 0}, "notes_on_the_results": {"notes": ["Band gap in mTASK, by VASP, on the structure that r²SCAN gave: 4.13 eV, direct, at Γ.", "Band gap in r²SCAN itself, by our DFT code in the ground state: 3.34 eV, direct, at Γ."]}, "run_times": {"this_calculation": ["VASP, mTASK ground state and band-edge search (12 atoms, 4×4×4 k-mesh): 2.6 min on 16 vCPUs (AMD EPYC)."]}}